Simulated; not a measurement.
{"formula": "Gd2O3", "space_group": "R-3c", "property": "phonon spectrum", "method": {"name": "harmonic phonons by finite displacements in r²SCAN", "program": "The DFT code for the forces and phonopy 4.13 for the interpolation, with our own scripts for the force constants and sums", "known_error": "In our tests of r²SCAN on magnetic insulators, mostly with a U, the highest optical frequency at Γ, without any longitudinal shift, was typically 1% from the measured one and at worst 35% (17 crystals), and the entropy, which lacks the spins' part, up to 22% too low (4)."}, "notes": ["The force constants are from frozen waves at 4 distinct wavevectors, on a superlattice that is at least 11 Å across.", "The LO–TO splitting is from Born charges and ε∞ found by perturbation theory with PBEsol, on the crystal as relaxed in PBEsol, so the longitudinal modes and the highest frequency are less sure than the rest.", "The sums over the modes are given whether or not the crystal survives to each temperature, and leave out anharmonicity, thermal expansion and the spins' part.", "An instability between the calculated wavevectors could be missed, as could a weak one to a uniform strain.", "The Debye temperature is that of a Debye spectrum with the same mean frequency, and can lie far from the usual one, which rests on the sound waves.", "The dispersion's lines are in the reciprocal axes of the conventional cell, and run from Γ up to the wave that doubles the primitive cell. A point with * is interpolated, which is least sure for the lowest branches, and can make a real mode imaginary. At ζ = 0 the longitudinal modes have their shift for that direction.", "Wavevectors q are in the reciprocal axes of the conventional cell.", "The remaining notes are on the crystal's structure and ground state.", "The gap in r²SCAN is typically 20 to 30% too narrow, by our tests.", "r²SCAN can choose the wrong magnetic order, or give one to a crystal that really has none."], "caution": "The crystal's structure or ground state is in some doubt; see the notes after the results.", "values": {"has_imaginary_modes": false, "highest_frequency_cm-1": 572, "optical_frequencies_at_gamma_cm-1": [113, 137, 137, 148, 151, 151, 181, 181, 191, 246, 257, 257, 262, 262, 300, 343, 343, 366, 366, 391, 395, 416, 416, 434, 434, 536, 568], "frequencies_at_zone_boundary_cm-1": {"q = (0, 1/2, 1)": [67, 78, 85, 91, 108, 116, 123, 130, 143, 161, 195, 205, 220, 251, 259, 271, 300, 312, 335, 360, 362, 362, 395, 399, 403, 406, 496, 534, 560, 566], "q = (1/2, 0, 1/2)": [72, 72, 81, 81, 100, 100, 158, 158, 172, 172, 180, 180, 222, 222, 260, 260, 315, 315, 354, 354, 365, 365, 381, 381, 420, 420, 524, 524, 564, 564], "q = (0, 0, 3/2)": [84, 84, 84, 84, 87, 87, 153, 153, 176, 176, 176, 176, 261, 261, 261, 261, 285, 285, 361, 361, 361, 361, 420, 420, 420, 420, 499, 499, 562, 562]}, "dispersion_cm-1": {"(ζ, 0, 0)": {"ζ = 0": [0, 0, 0, 113, 137, 137, 148, 151, 151, 181, 181, 191, 246, 257, 257, 262, 300, 316, 343, 366, 366, 391, 395, 412, 416, 434, 434, 536, 560, 568], "ζ = 3/4*": [58, 72, 86, 94, 99, 115, 134, 150, 159, 169, 188, 192, 242, 246, 253, 284, 295, 298, 346, 347, 367, 375, 394, 407, 416, 419, 498, 522, 554, 569], "ζ = 3/2": [67, 78, 85, 91, 108, 116, 123, 130, 143, 161, 195, 205, 220, 251, 259, 271, 300, 312, 335, 360, 362, 362, 395, 399, 403, 406, 496, 534, 560, 566]}, "(ζ, ζ, 0)": {"ζ = 0": [0, 0, 0, 113, 137, 137, 148, 151, 151, 181, 181, 191, 246, 257, 257, 262, 300, 316, 343, 366, 366, 391, 395, 412, 416, 434, 434, 536, 560, 568], "ζ = 1/3*": [66, 75, 82, 86, 101, 106, 124, 138, 175, 178, 181, 194, 219, 248, 251, 279, 308, 322, 348, 353, 357, 362, 375, 383, 402, 415, 525, 530, 559, 565], "ζ = 1/2": [67, 78, 85, 91, 108, 116, 123, 130, 143, 161, 195, 205, 220, 251, 259, 271, 300, 312, 335, 360, 362, 362, 395, 399, 403, 406, 496, 534, 560, 566]}, "(0, 0, ζ)": {"ζ = 0": [0, 0, 0, 113, 137, 137, 148, 151, 151, 181, 181, 191, 257, 257, 262, 262, 300, 343, 343, 348, 366, 366, 395, 416, 416, 434, 434, 536, 538, 568], "ζ = 3/4*": [47, 47, 68, 103, 115, 115, 140, 165, 165, 177, 181, 181, 252, 252, 273, 273, 293, 307, 335, 335, 374, 374, 417, 417, 430, 430, 446, 525, 546, 572], "ζ = 3/2": [84, 84, 84, 84, 87, 87, 153, 153, 176, 176, 176, 176, 261, 261, 261, 261, 285, 285, 361, 361, 361, 361, 420, 420, 420, 420, 499, 499, 562, 562]}}, "density_of_states": {"bin_width_cm-1": 40, "percent_of_modes": [0, 7, 12, 9, 11, 5, 8, 8, 8, 11, 8, 0, 3, 5, 5]}, "mean_frequency_cm-1": 278, "mean_frequency_by_element_cm-1": {"Gd": 139, "O": 370}, "debye_temperature_of_the_mean_frequency_K": 533, "widest_gap_cm-1": 13, "branch_groups": [{"branches": 12, "range_cm-1": [0, 205], "kinetic_energy_percent": {"Gd": 94}}, {"branches": 18, "range_cm-1": [218, 572], "kinetic_energy_percent": {"O": 96}}], "zero_point_energy_meV_per_atom": 51.6, "vibrational_free_energy_meV_per_atom": {"50 K": 51, "100 K": 49, "200 K": 37, "298 K": 16, "600 K": -88, "1000 K": -282}, "vibrational_entropy_J_per_K_mol_atoms": {"50 K": 2.1, "100 K": 6.9, "200 K": 16.6, "298 K": 24.3, "600 K": 40.2, "1000 K": 52.6}, "isochoric_heat_capacity_J_per_K_mol_atoms": {"50 K": 4.3, "100 K": 10.1, "200 K": 17.7, "298 K": 21.0, "600 K": 23.8, "1000 K": 24.5}, "isochoric_specific_heat_at_298_K_J_per_g_K": 0.289, "mean_on_site_force_constant_N_per_m": {"Gd": 224, "O": 141}, "rms_displacement_along_one_axis_at_298_K_Å": {"Gd": 0.069, "O": 0.084}, "rms_displacement_along_one_axis_at_0_K_Å": {"Gd": 0.031, "O": 0.057}, "rms_displacement_by_axis_at_298_K_Å": {"Gd": {"c": 0.073, "perpendicular to c": 0.066}, "O": {"c": 0.09, "perpendicular to c": 0.081}}}, "measured": ["Measured on Gd2O3 (C2/m): Debye temperature 362 K (polycrystal, from elastic constants, sonic resonance).", "Measured on Gd2O3 (Ia-3): heat capacity 106.7 J/(mol K) (298.15 K, evaluated compilation).", "Measured on Gd2O3 (Ia-3): heat capacity 106 J/(mol K) (298.15 K, low-temperature calorimetry).", "Measured on Gd2O3 (cubic, Ia-3): heat capacity 25.22 cal/(mol K) (298 K).", "Measured on Gd2O3 (Ia-3): highest zone-centre phonon 569 cm⁻¹ (powder, Raman).", "Measured on Gd2O3 (phase not stated): standard entropy 36 cal/(mol K) (298.15 K, includes estimated low-temperature extrapolation, cryogenic heat capacity).", "Measured on Gd2O3 (Ia-3): standard entropy 150.6 J/(mol K), or 30.12 J/(K·mol of atoms) (298.15 K, low-temperature calorimetry).", "Measured on Gd2O3 (cubic, Ia-3): standard entropy 150.6 J/(mol K), or 30.12 J/(K·mol of atoms) (298.15 K)."], "structure": {"cell": {"a": 5.899, "c": 15.235}, "sites": [["Gd", "12c", 0, 0, 0.1406], ["O", "18e", 0.2907, 0, 0.25]], "relaxed_in": "r²SCAN", "starting_structure": "a calculated one from the Alexandria database"}, "ground_state": {"method": "r²SCAN", "program": "dft", "energy_above_hull_meV_per_atom": 49, "magnetic_order": "antiferromagnetic"}, "notes_on_the_results": {"notes": ["The optical frequencies at Γ are without the shift of the longitudinal modes, which takes none above the highest.", "The zone's boundary is listed only where a wave doubles the cell. The softest mode there has 91% of its kinetic energy on Gd. Gd moves furthest.", "The forces are those of its calculated antiferromagnetic order at 0 K.", "The remaining notes are on the crystal's structure and ground state.", "The crystal lies 49 meV per atom above another structure of this formula, a measured one (COD 4004084) in space group Ia-3."]}, "run_times": {"this_property": ["r²SCAN single point, 7 runs (10 atoms, 4×4×4 k-mesh, spin-polarised): 19 to 44 s each on 4 vCPUs (AMD EPYC), summing to 4.2 min.", "r²SCAN single point, 19 runs (20 atoms, 32 k-points, spin-polarised): 17 to 27 s each on 16 vCPUs (AMD EPYC), summing to 6.6 min.", "PBEsol single point, 2 runs (10 atoms, spin-polarised): 11 s (4×4×4 k-mesh) and 33 s (320 k-points) on 4 vCPUs (AMD EPYC).", "PBEsol relaxation (10 atoms, 4×4×4 k-mesh, spin-polarised, 6 steps): 23 s on 4 vCPUs (AMD EPYC).", "PBEsol single point with band energies, 2 runs (10 atoms, 320 k-points, spin-polarised): 39 s (bands at 44 k-points) and 48 s (bands at 62 k-points) on 4 vCPUs (AMD EPYC).", "PBEsol DFPT permittivity and Born charges with their ground state (10 atoms, 4×4×4 k-mesh, further k-points of its own for the field's response, spin-polarised): 18 s on 16 vCPUs (AMD EPYC).", "phonopy, phonon spectrum and thermal properties from given force constants (10 atoms): 3 s on 4 vCPUs (AMD EPYC).", "phonopy, phonon density of states from given force constants (10 atoms): 2 s on 4 vCPUs (AMD EPYC).", "phonopy, phonon dispersion from given force constants (10 atoms): 1 s on 4 vCPUs (AMD EPYC).", "Together these used 2.3 vCPU-hours."]}}